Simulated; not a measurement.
{"formula": "AlIrO4", "space_group": "Cmmm", "property": "surface energy and work function", "of": {"face": "(1 1 0)", "terminations": ["half a plane of O, with Al at 0.84 Å beneath it as cut", "half a plane of O, with O at 0.49 Å and Ir at 1.37 Å beneath it as cut"]}, "method": {"name": "r²SCAN on a slab", "program": "dft", "known_error": "In our r²SCAN tests on four faces of Fe and Ni, work functions were 0.25 to 1.0 eV too low, and Fe's mean surface energy matched measurement; other magnets' are untested."}, "notes": ["Those differ slightly, which adds to the error of any difference between the runs, and can by itself fail a check.", "The slab was started in the crystal's magnetic order, and no other was tried at the face.", "The surface stress is rough: in our test on one face of a metal, it went from 0.8 to 1.9 N/m with the mesh and the thickness.", "The moments are sizes, for each element's outermost atoms, however deep those lie. Each is within a sphere whose radius is about 0.4 of its atom's shortest bond, so a change in that bond at the face changes the value by that alone.", "The cut leaves half of one plane on each side, and a face that ends in a whole plane can have very different values.", "The cut breaks 15.0 Al–O (1.90 to 1.92 Å) and 3.7 Ir–O (1.93 Å) bonds per nm², for the two new faces together.", "The slab's two sides differ, so its energy and stress are their means, and any pair of numbers is in the order of the terminations.", "The slab is bare and stoichiometric. A learned potential (PET-OMat) chose its cut and starting positions, from which r²SCAN relaxed it, with its middle held. A reconstruction may have been missed, and no other thickness was tried.", "The values leave out spin–orbit coupling.", "The remaining notes are on the crystal's structure and ground state.", "The ground state's two gaps alone don't show whether spin–orbit coupling has inverted the bands.", "Without a U, r²SCAN can turn an insulating oxide or halide with moments into a metal.", "The magnetic orders were compared without spin–orbit coupling, which is strong on Ir, and can change which is lowest.", "r²SCAN can give a metal moments that are too large, or that the real one lacks, and can choose the wrong order."], "caution": "Some of these results are doubtful; see the notes after them.", "structure": {"cell": {"a": 6.226, "b": 6.291, "c": 3.018}, "sites": [["Al", "2a", 0, 0, 0], ["Ir", "2c", 0.5, 0, 0.5], ["O", "4h", 0.1907, 0, 0.5], ["O", "4i", 0, 0.3019, 0]], "relaxed_in": "r²SCAN", "starting_structure": "a calculated one, made by putting other elements into a structure from the Materials Project or the Crystallography Open Database and relaxing it with the learned potential PET-OMat", "slab": {"atoms": 72, "thickness_A": 13.3, "surface_cell": {"a": 7.48, "b": 7.48, "gamma": 72.5}}}, "values": {"mean_surface_energy_J_per_m2": 1.97, "work_function_eV": [6.87, 6.94], "mean_tensile_surface_stress_averaged_over_directions_N_per_m": -0.6, "outer_atoms_move_out_from_slab_middle_A": [{"O": 0.15}, {"O": -0.05}], "moment_within_spheres_of_topmost_atoms_μB": [{"Ir": 0.51}, {"Ir": 0.35}], "their_moment_within_spheres_in_the_crystal_μB": [{"Ir": 0.67}, {"Ir": 0.67}]}, "ground_state": {"method": "r²SCAN", "program": "dft", "energy_above_hull_meV_per_atom": 41, "magnetic_order": "antiferromagnetic"}, "notes_on_the_results": {"notes": ["Relaxing forms new Al–O bonds of 1.93 Å in place of severed ones.", "It moves Al atoms by up to 1.1 Å, so the values are of a face that has rearranged, and may no longer end as it was cut.", "Another cut of this face gives 2.16 J/m², as the mean of its two sides.", "Another cut of this face gives 1.92 J/m².", "The remaining notes are on the crystal's structure and ground state.", "The crystal lies 41 meV per atom above another structure of this formula, one from Alexandria in space group I4_1md.", "By the formula's charges, its Ir has four 5d electrons, and in an octahedron spin–orbit coupling usually leaves such an ion with no moment (J = 0). So the real crystal may well have no moments on Ir, and no order of them. In our tests K₂OsBr₆ and Ba₂YIrO₆ kept their moments even with the coupling, though both are really non-magnetic (Warzanowski et al., doi:10.1103/PhysRevB.108.125120, 2023; and Hammerath et al., arXiv:1707.06027, 2017)."]}, "run_times": {"this_property": ["The learned potential PET-OMat, first guess at the structure, which DFT may not use (12 atoms): 7 s on 4 vCPUs (Intel Xeon).", "The learned potential PET-OMat, screening and relaxations of candidate slabs, 3 runs (at most 96 atoms): from 83 s (1 face) to 5.5 min (13 faces) on 16 vCPUs, summing to 11 min.", "r²SCAN relaxation in a fixed cell (48 atoms, 36 k-points, spin-polarised, cell with vacuum, 4 steps): 39 s on 16 vCPUs (AMD EPYC).", "r²SCAN single point (48 atoms, 81 k-points, spin-polarised, cell with vacuum): 4 s on one H100 GPU.", "r²SCAN single point (12 atoms, 1,701 k-points, spin-polarised): 28 s on 16 vCPUs (AMD EPYC).", "r²SCAN relaxation in a fixed cell, 2 runs (72 atoms, 30 k-points, spin-polarised, cell with vacuum, 6 steps): 77 to 98 min each on 16 vCPUs (Intel Xeon).", "r²SCAN single point, 8 runs (spin-polarised): from 28 s (24 atoms, 960 k-points) to 9.4 min (72 atoms, 63 k-points, cell with vacuum) on 16 vCPUs, summing to 25 min.", "r²SCAN relaxation in a fixed cell, 3 runs (spin-polarised, cell with vacuum): from 1.8 min (48 atoms, 36 k-points, 6 steps) to 13 min (72 atoms, 25 k-points, 9 steps) on 16 vCPUs (Intel Xeon), summing to 19 min.", "r²SCAN single point with band energies (36 atoms, 117 k-points, bands at 35 k-points, spin-polarised, cell with vacuum): 78 s on 16 vCPUs (AMD EPYC).", "Together these used 62 vCPU-hours and 4 s of an H100.", "These runs were for 5 cuts of its faces together."]}}